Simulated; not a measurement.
{"formula": "Tl2CeUO6", "space_group": "Fm-3m", "property": "band gap", "method": {"name": "HSE06, without phonons or spin–orbit coupling, but for the values that name the coupling", "program": "dft", "known_error": "In our three tests on gaps that end in an empty f level, HSE06 without spin–orbit coupling lay 0 to 1.1 eV above the measured optical gap."}, "notes": ["The change that spin–orbit coupling makes to the gap is from HSE06 made self-consistent with it."], "values": {"band_gap_eV": 2.73, "gap_type": "direct", "valence_top_at": "X", "conduction_bottom_at": "X", "least_direct_gap_eV": 2.73, "band_gap_with_spin_orbit_eV": 2.46, "least_direct_gap_with_spin_orbit_eV": 2.46}, "structure": {"cell": {"a": 8.7}, "sites": [["Tl", "8c", 0.25, 0.25, 0.25], ["Ce", "4a", 0, 0, 0], ["U", "4b", 0.5, 0.5, 0.5], ["O", "24e", 0.2599, 0, 0]], "relaxed_in": "r²SCAN", "starting_structure": "a calculated one from the Alexandria database"}, "ground_state": {"method": "r²SCAN", "program": "dft", "energy_above_hull_meV_per_atom": 53, "band_gap_eV": 1.56, "band_gap_with_spin_orbit_eV": 1.39, "magnetic_order": "none"}, "run_times": {"this_property": ["HSE06 single point (10 atoms, 4×4×4 k-mesh): 21 s on 16 vCPUs (Intel Xeon).", "HSE06 single point with band energies (10 atoms, 3×3×3 k-mesh, bands at 1 k-point): 20 s on 16 vCPUs (Intel Xeon).", "HSE06+SOC single point with band energies (10 atoms, 3×3×3 k-mesh, bands at 1 k-point): 44 s on 16 vCPUs (AMD EPYC).", "Together these used 23 vCPU-minutes."]}}